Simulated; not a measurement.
{"formula": "KZnPuS3", "space_group": "Cmcm", "property": "electric field gradients and quadrupole couplings", "method": {"name": "r²SCAN+rVV10", "program": "dft", "known_error": "In our tests on 74 crystals, none a known magnet or with a U, 83 quadrupole couplings lay typically 10% from the measured ones, but small ones can be far off, and in four salts with nearly degenerate d orbitals Fe's Mössbauer splittings were mostly 1.6 to 3 times too large."}, "notes": ["The gradients are for atoms at rest. Vzz is the tensor's principal value of largest size. A coupling is the size of eQVzz/h, for the isotope's tabulated quadrupole moment Q (Stone, IAEA, INDC(NDS)-0833, 2021). A site's number counts its element's sites in the structure's order.", "Spin–orbit coupling is left out, which can move the gradients at and beside Pu. In our tests it moved some heavy elements' by next to nothing, and Bi's in Bi₂Se₃ by over half.", "The gradients are those of the magnetic state, whose order, uneven filling of the orbitals or slight distortion can give a site a gradient or an asymmetry that the structure's symmetry forbids. Where it makes a site's atoms differ, the largest is given. An NQR line leaves out the hyperfine field of that order, which would split it.", "The remaining notes are on the crystal's structure and ground state.", "A partly filled 5f shell has several states in r²SCAN, and a calculation can end in one that is up to 0.1 eV per atom above the lowest, with another gap and another ranking of the magnetic orders.", "r²SCAN puts the filled 5f levels of plutonium too high and the empty ones too low, so the real gap may be much wider than r²SCAN's.", "r²SCAN+rVV10 can choose the wrong magnetic order, or give one to a crystal that really has none."], "caution": "The crystal's structure or ground state is in some doubt; see the notes after the results.", "structure": {"cell": {"a": 4.032, "b": 13.737, "c": 10.824}, "sites": [["K", "4c", 0, 0.2563, 0.25], ["Zn", "4c", 0, 0.5385, 0.25], ["Pu", "4a", 0, 0, 0], ["S", "4c", 0, 0.9382, 0.25], ["S", "8f", 0, 0.372, 0.5714]], "relaxed_in": "r²SCAN+rVV10", "starting_structure": "a calculated one from the Alexandria database"}, "values": {"sites": {"K": {"Vzz_1e21_V_per_m2": 0.22, "asymmetry": 0.78, "isotope": "39K", "quadrupole_coupling_size_MHz": 0.314, "highest_NQR_line_MHz": 0.172}, "Zn": {"Vzz_1e21_V_per_m2": -4.66, "asymmetry": 0.15, "Vzz_axis": "along c", "isotope": "67Zn", "quadrupole_coupling_size_MHz": 13.8, "highest_NQR_line_MHz": 4.11}, "Pu": {"Vzz_1e21_V_per_m2": null}, "S1": {"Vzz_1e21_V_per_m2": 6.85, "asymmetry": 0.72, "isotope": "33S", "quadrupole_coupling_size_MHz": 11.5, "highest_NQR_line_MHz": 6.22}, "S2": {"Vzz_1e21_V_per_m2": 6.87, "asymmetry": 0.05, "isotope": "33S", "quadrupole_coupling_size_MHz": 11.5, "highest_NQR_line_MHz": 5.76}}}, "ground_state": {"method": "r²SCAN+rVV10", "program": "dft", "energy_above_hull_meV_per_atom": 33, "magnetic_order": "ferromagnetic", "kind_of_order_is_decided_in_this_method": false}, "notes_on_the_results": {"notes": ["In 10²¹ V/m², Vzz comes out as +21.3 (asymmetry 0.09) at Pu. That isn't given as a value, since the f shell may be partly filled, and this calculation can't be relied on for which of its orbitals are filled.", "The remaining notes are on the crystal's structure and ground state.", "The ground state's moments on plutonium are the spins alone, without the orbital moments that spin–orbit coupling brings. The real moments on plutonium, and their order, may be quite different, or they may vanish.", "The magnetic order is undecided, since the lowest states are too close to rank with confidence."]}, "run_times": {"this_property": ["r²SCAN+rVV10 single point with electric field gradients (12 atoms, 160 k-points, spin-polarised): 57 s on 16 vCPUs (Intel Xeon)."]}}